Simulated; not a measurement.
{"formula": "Sr2PtO4", "space_group": "I4_1/acd", "property": "effective masses", "method": {"name": "r²SCAN without spin–orbit coupling or phonons, as the bare bands' conductivity masses, averaged over each edge's carriers at 300 K", "program": "The DFT code and BoltzTraP2 26.3.1"}, "notes": ["A carrier's mass is the harmonic mean over directions.", "The distance to the next band is the least at one k-point, among the states within 0.1 eV of the edge.", "Spin–orbit coupling on its heavy atoms can change the masses markedly.", "Coordinates of k are in the reciprocal axes of the conventional cell."], "caution": "Some of these results are doubtful; see the notes after them.", "values": {"electron_mass_mₑ": 2.3, "electron_masses_by_direction_mₑ": {"in the ab plane": 1.6, "along c": 32}, "electron_density_of_states_mass_mₑ": 4.3, "effective_density_of_conduction_states_at_300_K_per_cm3": 2.3e+20, "conduction_bottom_at": "zone-boundary point k = (0, 0, 1)", "distance_to_the_next_conduction_band_eV": 0.0, "hole_mass_mₑ": 2.1, "hole_masses_by_direction_mₑ": {"in the ab plane": 1.4, "along c": 48}, "hole_density_of_states_mass_mₑ": 5.9, "effective_density_of_valence_states_at_300_K_per_cm3": 3.6e+20, "valence_top_at": "Γ", "distance_to_the_next_valence_band_eV": 0.0}, "structure": {"origin_choice": 2, "cell": {"a": 5.494, "c": 26.05}, "sites": [["Sr", "16d", 0, 0.25, 0.0499], ["Pt", "8a", 0, 0.25, 0.375], ["O", "16d", 0, 0.25, 0.2955], ["O", "16f", 0.1855, 0.4355, 0.125]], "relaxed_in": "r²SCAN", "starting_structure": "a calculated one from the Alexandria database"}, "ground_state": {"method": "r²SCAN", "program": "dft", "energy_above_hull_meV_per_atom": 12, "magnetic_order": "none"}, "notes_on_the_results": {"notes": ["Two bands meet at the conduction bottom, to within 5 meV.", "The valence band comes within 0.02 eV of its top at the zone-boundary point k = (0, 0, 1) too.", "Two bands meet at the valence top, to within 5 meV.", "The gap of these bands, 0.92 eV, is well under HSE06's with spin–orbit coupling, 1.89, so their edges may be other states than the real ones, or have other shapes.", "The remaining notes are on the crystal's structure and ground state.", "In our tests on compounds of Rh, Ir, Pd, Pt or Au with oxygen or a halogen, so narrow a gap in r²SCAN was typically 45 to 65% narrower than HSE06's, which may itself be too wide."], "on_the_method": {"known_error": "These bands' gap is far from HSE06's, which our tests don't cover, and a light band's mass can then be off by a factor of two or more."}}, "run_times": {"this_property": ["r²SCAN single point with band energies, 5 runs (28 atoms, 64 k-points): from 9 s (bands at 21 k-points) to 70 s (bands at 320 k-points) on 16 vCPUs (AMD EPYC), summing to 3.5 min.", "BoltzTraP2, band interpolation and Boltzmann transport (28 atoms, 6 bands, 349 irreducible k-points): 4 s on 4 vCPUs (Intel Xeon).", "Together these used 56 vCPU-minutes."]}}